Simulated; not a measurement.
{"formula": "C8H4CuN4NiS4", "space_group": "P4_2/mmc", "property": "electric field gradients and quadrupole couplings", "method": {"name": "r²SCAN+rVV10", "program": "our DFT code", "known_error": "In our tests on 74 crystals, none a known magnet or with a U, 83 quadrupole couplings lay typically 10% from the measured ones, but small ones can be far off, and in four salts with nearly degenerate d orbitals Fe's Mössbauer splittings were mostly 1.6 to 3 times too large."}, "notes": ["The gradients are for atoms at rest. Vzz is the tensor's principal value of largest size. A coupling is the size of eQVzz/h, for the isotope's tabulated quadrupole moment Q (Stone, IAEA, INDC(NDS)-0833, 2021). A site's number counts its element's sites in the structure's order.", "The gradient at Ni is less sure than the known error says. In our repeats of gradients over 0.3 × 10²¹ V/m² that passed our other checks, our DFT code's and VASP's sizes differed by over a quarter at 17 of 48 sites of Ni and 12 of 44 of Ir, against 4% of all others.", "The gradients are those of the magnetic state, whose order, uneven filling of the orbitals or slight distortion can give a site a gradient or an asymmetry that the structure's symmetry forbids. Where it makes a site's atoms differ, the largest is given. An NQR line leaves out the hyperfine field of that order, which would split it.", "Our tests had no ²H, and no ¹⁴N in a molecule. Where water or a CH₃, NH₃ or NH₄ group turns, a measured coupling is an average, and can be far smaller.", "The remaining notes are on the crystal's structure and ground state.", "Without a U, r²SCAN+rVV10 can turn an insulating salt or complex with moments into a metal.", "r²SCAN+rVV10 can give a metal moments that are too large, or that the real one lacks, and can choose the wrong order."], "caution": "The crystal's structure or ground state is in some doubt; see the notes after the results.", "values": {"sites": {"Cu": {"Vzz_1e21_V_per_m2": -2.5, "asymmetry": 0.0, "Vzz_axis": "along c", "isotope": "63Cu", "quadrupole_coupling_size_MHz": 13.3, "highest_NQR_line_MHz": 6.64}, "Ni": {"Vzz_1e21_V_per_m2": -16.7, "asymmetry": 0.19, "isotope": "61Ni", "quadrupole_coupling_size_MHz": 65.4, "highest_NQR_line_MHz": 32.9}, "C1": {"Vzz_1e21_V_per_m2": -2.64, "asymmetry": 0.52}, "C2": {"Vzz_1e21_V_per_m2": 1.65, "asymmetry": 0.57}, "N": {"Vzz_1e21_V_per_m2": -4.82, "asymmetry": 0.26, "isotope": "14N", "quadrupole_coupling_size_MHz": 2.38, "highest_NQR_line_MHz": 1.94}, "H": {"Vzz_1e21_V_per_m2": 2.85, "asymmetry": 0.11, "isotope": "2H", "quadrupole_coupling_size_MHz": 0.197, "highest_NQR_line_MHz": 0.153}, "S": {"Vzz_1e21_V_per_m2": 16.9, "asymmetry": 0.23, "isotope": "33S", "quadrupole_coupling_size_MHz": 28.4, "highest_NQR_line_MHz": 14.3}}}, "structure": {"cell": {"a": 6.797, "c": 16.152}, "sites": [["Cu", "2e", 0, 0, 0.25], ["Ni", "2c", 0, 0.5, 0], ["C", "8o", 0, 0.399, 0.3285], ["C", "8o", 0, 0.395, 0.1853], ["N", "8o", 0, 0.2961, 0.2569], ["H", "8o", 0, 0.3154, 0.3853], ["S", "8o", 0, 0.273, 0.0927]], "relaxed_in": "r²SCAN+rVV10", "starting_structure": "a measured one from the Crystallography Open Database"}, "ground_state": {"method": "r²SCAN+rVV10", "program": "our DFT code", "energy_above_hull_meV_per_atom": 255, "magnetic_order": "ferromagnetic", "kind_of_order_is_decided_in_this_method": false}, "notes_on_the_results": {"notes": ["By Löwdin's projections, Cu's d orbitals hold 9.37 electrons, and dxy + dx²−y² − (dxz + dyz)/2 − dz² is −0.51, with z along the axis of Vzz. These counts move charge from anions to cations, so they compare only between sites with like neighbours, and to about 0.03 electron. A positive imbalance makes Vzz more positive, but uneven p orbitals, which aren't counted, often outweigh it.", "At Ni, C1, C2, N, H and S, a coarser mesh of k-points may change the gradient by up to a quarter, or by 0.04 × 10²¹ V/m² where it is small.", "The remaining notes are on the crystal's structure and ground state.", "The magnetic order is undecided, since the lowest states are too close to rank with confidence.", "The ground state's Fermi level lies about 0.3 eV below a gap of about 0.7 eV, with 2 holes between them for every 44 atoms."]}, "run_times": {"this_property": ["Our DFT code, r²SCAN+rVV10 single point with electric field gradients, 2 runs (44 atoms, spin-polarised): 62 s (72 k-points) and 83 s (128 k-points) on 16 vCPUs (AMD EPYC).", "Our DFT code, r²SCAN+rVV10 single point (44 atoms, 150 k-points, spin-polarised): 1.8 min on 16 vCPUs (AMD EPYC).", "Together these used 68 vCPU-minutes."]}}